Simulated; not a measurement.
{"formula": "NaErO2", "space_group": "C2/c", "property": "point defect", "of": {"defect": "O vacancy", "site": ["O", "8f", 0.2056, 0.4365, 0.2082]}, "method": {"name": "DD-RSH-CAM supercell at one k-point, with the atoms held where r²SCAN left them after a search in PBEsol, and corrected for its size", "program": "VASP 6.6.1, with our DFT code for the band gap and the permittivities, and pydefect 0.10.1 for the correction", "known_error": "Seven anion vacancies' levels were 0.2 eV from measured ones on average."}, "notes": ["Charges from +2 to −2 were calculated, in a supercell of 64 atoms whose images lie 9.8 Å apart. There, at one mean-value k-point, away from Γ, VASP relaxed eleven defect structures with PBEsol, and then, with r²SCAN, the best at each charge that the defect held. A relaxation stops, often at its first step in the second functional, once it is predicted to gain under 4 meV more in the first or 8 meV in the second, and that gain is counted. One that runs out of steps may have up to 50 meV left. The size correction (after Kumagai and Oba) uses a static permittivity of 10.8 to 19.1 by axis. Of two sites it is on the one that is lowest at a charge of +2, by 0.14 eV in PBEsol. Its other charges were started only there, and on another site its levels may differ.", "VASP then ran DD-RSH-CAM on five of the defect's structures and on the perfect cell, with the atoms held. Those are the states that were stable in r²SCAN or might become so, and the hybrid hasn't tested any other charge. The valence-band top is the perfect cell's highest level, moved by r²SCAN's step from its k-point to the true top, and the gap of 7.6 eV is DD-RSH-CAM's by our DFT code. The 4f electrons of Er are held in the core, so any band edge, level or trapping that they would bring is left out. DD-RSH-CAM's share of exact exchange falls from 100% at short range to 29% at long range, which is the inverse of the crystal's electronic permittivity, and is half way between at 0.4 Å.", "In our tests on nine oxides of Zn, Cd or main-group metals, DD-RSH-CAM's gap was always wider than the measured one, by 0.7 eV on average. So this gap may be too wide, and levels may lie nearer one edge or both than is given.", "The remaining notes are on the crystal's structure and ground state.", "Er is calculated as trivalent, with its 4f electrons held in the core, so their moment and levels are left out. Its PAW file is pslibrary's, regenerated with an added f projector that was set by agreement with VASP.", "The gap in r²SCAN is usually too narrow, but the 4f levels that are left out, above all Pr's and Tb's, can really lie inside a wide gap, and make the real one narrower still."], "structure": {"cell": {"a": 6.565, "b": 13.037, "c": 5.847, "beta": 122.92}, "sites": [["Na", "4e", 0, 0.0557, 0.25], ["Na", "4e", 0, 0.8198, 0.25], ["Er", "4e", 0, 0.3067, 0.25], ["Er", "4e", 0, 0.5672, 0.25], ["O", "8f", 0.2056, 0.4365, 0.2082], ["O", "8f", 0.2296, 0.3119, 0.7099]], "relaxed_in": "r²SCAN", "starting_structure": "a measured one from the Crystallography Open Database"}, "values": {"host_band_gap_eV": 7.55, "stable_charges": [2, 1, 0, -1], "transition_levels": [{"charges": "+2/+1", "above_valence_band_eV": 3.87, "below_conduction_band_eV": 3.68}, {"charges": "+1/0", "above_valence_band_eV": 5.3, "below_conduction_band_eV": 2.25}, {"charges": "0/-1", "above_valence_band_eV": 7.28, "below_conduction_band_eV": 0.27}]}, "ground_state": {"method": "r²SCAN", "program": "our DFT code", "energy_above_hull_meV_per_atom": 0, "magnetic_order_without_4f_moments": "none"}, "notes_on_the_results": {"notes": ["As the Fermi level rises through the gap, the defect's charge goes from +2 to +1, then 0, then −1. (+2/+1) lies 3.87 eV above the valence-band top and 3.68 eV below the conduction-band bottom. (+1/0) lies 5.30 eV above the valence-band top and 2.25 eV below the conduction-band bottom. (0/−1) lies 7.28 eV above the valence-band top and 0.27 eV below the conduction-band bottom.", "Counting from the valence-band top, the study from r²SCAN's energies, in HSE06's gap of 5.9 eV, has (+2/+1) at 2.68 eV; (+1/0) at 4.14 eV. That puts (+2/+1) 3.19 eV and (+1/0) 1.73 eV below HSE06's conduction-band bottom.", "At a charge of +2, its 3 nearest Er (at first 2.26 Å away) move about 0.2 Å outwards, and its 3 nearest Na (at first 2.37 to 2.67 Å away) move about 0.2 Å outwards. At a charge of +1, with one unpaired electron and 68% of the atoms' spin on three Er, its 3 nearest Er (at first 2.26 Å away) move about 0.15 Å outwards, and its 3 nearest Na (at first 2.37 to 2.67 Å away) move about 0.1 Å outwards. At a charge of 0, its 3 nearest Er (at first 2.26 Å away) move about 0.05 Å outwards, and its 3 nearest Na (at first 2.37 to 2.67 Å away) move by under 0.05 Å on average. At a charge of −1, with one unpaired electron and 78% of the atoms' spin on three Er, its 3 nearest Er (at first 2.26 Å away) move by under 0.05 Å on average, and its 3 nearest Na (at first 2.37 to 2.67 Å away) move about 0.05 Å outwards."]}, "run_times": {"this_property": ["Our DFT code, r²SCAN DFPT permittivity and Born charges with their ground state (16 atoms, 48 k-points, 576-point k-mesh for the field's response in a reduced basis): 3.2 min on 16 vCPUs (AMD EPYC).", "Our DFT code, RPA@r²SCAN dielectric matrix at one q-point with its ground state (16 atoms, 3 k-points, 876 empty bands, 150 eV screening cutoff): 20 s on 16 vCPUs (Intel Xeon).", "Our DFT code, DD-RSH-CAM single point (16 atoms, 36 k-points): 45 s on 16 vCPUs (AMD EPYC).", "Our DFT code, DD-RSH-CAM's screened stand-in single point with band energies (16 atoms, 36 k-points, bands at 2 k-points): 75 s on 16 vCPUs (AMD EPYC).", "Our DFT code, r²SCAN single point (16 atoms, 48 k-points): 14 s on 4 vCPUs (AMD EPYC).", "Our DFT code, HSE06 single point with band energies (16 atoms, 36 k-points, bands at 2 k-points): 74 s on 16 vCPUs (AMD EPYC).", "Our DFT code, r²SCAN single point with band energies (16 atoms, 90 k-points, bands at 4 k-points): 19 s on 4 vCPUs (AMD EPYC).", "Our DFT code, r²SCAN DFPT Γ-point phonons, permittivity and Born charges with their ground state (16 atoms, 48 k-points, 576-point k-mesh for the field's response in a reduced basis): 6.7 min on 16 vCPUs (AMD EPYC).", "pydefect, finite-size charge corrections, 17 runs: 2 to 4 s each on 4 vCPUs (AMD EPYC), summing to 46 s.", "Its runs, timed or not, include those on the perfect crystal, and the semilocal search for the defect's structures."]}}